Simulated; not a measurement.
{"formula": "La2AgInSe5", "space_group": "Cmc2_1", "property": "band gap", "method": {"name": "HSE06, without phonons or spin–orbit coupling, but for the values that name the coupling", "program": "dft", "known_error": "In our tests on 80 compounds of Cu or Ag, HSE06 missed the measured gap by 0.35 eV on average, and was usually too narrow."}, "notes": ["HSE06's band edges were sought on its k-mesh, at points where the ground state's bands lie at or near their edges, and where its own levels pointed to a narrower gap. So a place that symmetry doesn't fix is usually taken from those bands, and is only rough.", "Coordinates of k are in the reciprocal axes of the conventional cell."], "caution": "The crystal's structure or ground state is in some doubt; see the notes after the results.", "values": {"band_gap_eV": 1.63, "gap_type": "indirect", "valence_top_at": "near k = (0.22, 1, 0)", "conduction_bottom_at": "Γ", "least_direct_gap_eV": 1.66, "least_direct_gap_at": "Γ", "band_gap_with_spin_orbit_eV": 1.58}, "structure": {"cell": {"a": 4.212, "b": 18.125, "c": 11.885}, "sites": [["Ag", "4a", 0, 0.2256, 0], ["La", "4a", 0, 0.1151, 0.2939], ["La", "4a", 0, 0.1272, 0.6722], ["In", "4a", 0, 0.4095, 0.469], ["Se", "4a", 0, 0.031, 0.0597], ["Se", "4a", 0, 0.2966, 0.3279], ["Se", "4a", 0, 0.3048, 0.6509], ["Se", "4a", 0, 0.3682, 0.9857], ["Se", "4a", 0, 0.486, 0.2734]], "relaxed_in": "r²SCAN+rVV10", "starting_structure": "a calculated one from the Alexandria database"}, "ground_state": {"method": "r²SCAN+rVV10", "program": "dft", "energy_above_hull_meV_per_atom": 31, "band_gap_eV": 1.24, "magnetic_order": "none"}, "notes_on_the_results": {"notes": ["The gap with spin–orbit coupling is HSE06's, less the 0.05 eV that the coupling takes from the gap in r²SCAN on this structure.", "The remaining notes are on the crystal's structure and ground state.", "The crystal lies 31 meV per atom above another structure of this formula, one built by analogy with a form of La₂CuInSe₅, in space group Pnma."]}, "run_times": {"this_property": ["HSE06 single point with band energies (18 atoms, 60 k-points, bands at 3 k-points): 1.7 min on 32 vCPUs (Intel Xeon).", "r²SCAN single point, 2 runs (18 atoms): 40 s (24 k-points) and 71 s (80 k-points) on 4 vCPUs (Intel Xeon).", "r²SCAN single point with band energies (18 atoms, 24 k-points, bands at 48 k-points): 15 s on 16 vCPUs (AMD EPYC).", "r²SCAN single point with band energies (18 atoms, 24 k-points, bands at 10 k-points): 62 s on 4 vCPUs (Intel Xeon).", "r²SCAN+SOC single point with band energies (18 atoms, 24 k-points, with a search for the band edges over many further k-points): 95 s on 16 vCPUs (AMD EPYC).", "Together these used 94 vCPU-minutes.", "Of these, the runs added for a study of the band edges with spin–orbit coupling (methods run: r²SCAN, r²SCAN+SOC) used 41 vCPU-minutes.", "A calculation may also rest on runs that weren't added for it."]}}